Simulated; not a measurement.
{"formula": "CdZn4Te4Se", "space_group": "Imm2", "property": "point defect", "of": {"defect": "F on Se's site"}, "method": {"name": "HSE06 supercell at one k-point, with the atoms held where r²SCAN+rVV10 left them after a search in PBEsol, and corrected for its size", "program": "VASP 6.6.1, with our DFT code for the band gap and the permittivities, and pydefect 0.10.1 for the correction"}, "notes": ["Charges from +1 to −1 were calculated, in a supercell of 50 atoms whose images lie 10.5 Å apart. There, at one mean-value k-point, away from Γ, VASP relaxed 13 defect structures with PBEsol, and then, with r²SCAN+rVV10, the best at each charge that the defect held. A relaxation stops, often at its first step in the second functional, once it is predicted to gain under 4 meV more in the first or 8 meV in the second, and that gain is counted. One that runs out of steps may have up to 50 meV left. The size correction (after Kumagai and Oba) uses a static permittivity of 10.3.", "Only the nearest neighbours are listed, so longer bonds may be left out.", "The remaining notes are on the crystal's structure and ground state.", "The gap in r²SCAN+rVV10 is typically 20 to 30% too narrow, by our tests.", "With spin–orbit coupling a gap in r²SCAN+rVV10 is usually too narrow, so it needn't be nearer the real one than the gap without."], "values": {"host_band_gap_eV": 2.03, "stable_charges": [1, -1], "transition_levels": [{"charges": "+1/-1", "above_valence_band_eV": 1.3, "below_conduction_band_eV": 0.73}]}, "structure": {"cell": {"a": 4.304, "b": 21.417, "c": 6.097}, "sites": [["Cd", "2a", 0, 0, 0], ["Zn", "4d", 0, 0.2029, 0.0334], ["Zn", "4d", 0, 0.4032, 0.0313], ["Te", "4d", 0, 0.1029, 0.2845], ["Te", "4d", 0, 0.3027, 0.2844], ["Se", "2b", 0, 0.5, 0.2459]], "relaxed_in": "r²SCAN+rVV10", "starting_structure": "a calculated one, made by putting other elements into a structure from the Materials Project or the Crystallography Open Database and relaxing it with the learned potential PET-OMat"}, "ground_state": {"method": "r²SCAN+rVV10", "program": "our DFT code", "energy_above_hull_meV_per_atom": 13, "magnetic_order": "none"}, "notes_on_the_results": {"notes": ["VASP then ran HSE06 on four of the defect's structures and on the perfect cell, with the atoms held. Those are the states that were stable in r²SCAN or might become so, and the hybrid hasn't tested any other charge. The valence-band top is the perfect cell's highest level, moved by r²SCAN's step from its k-point to the true top, and the gap of 2.0 eV is HSE06's by our DFT code. These values leave out spin–orbit coupling, which narrows the ground state's gap by 0.23 eV.", "As the Fermi level rises through the gap, the defect's charge goes from +1 to −1. (+1/−1) lies 1.30 eV above the valence-band top and 0.73 eV below the conduction-band bottom. It takes more than one electron at once (negative U), and there the charge 0 lies 0.31 eV higher.", "Counting from the valence-band top, the study from r²SCAN+rVV10's energies, in the same gap, has (+1/−1) at 1.13 eV.", "At a charge of +1, it has 1 Zn at 2.05 Å and 2 Cd at 2.45 Å, where Se had 2 Zn at 2.45 Å and 2 Cd at 2.65 Å (of which 1 Zn is now 3.72 Å away), and lies 0.6 Å off the site. At a charge of −1, it has 2 Zn at 2.00 Å, where Se had 2 Zn at 2.45 Å and 2 Cd at 2.65 Å (of which 2 Cd are now 2.93 to 3.01 Å away), and lies 1.2 Å off the site, and 2 Cd atoms have moved 0.8 Å towards the defect's site."], "on_the_method": {"known_error": "Twenty donors' levels were 0.13 eV from measured ones on average, but the eight deeper than 0.1 eV were 0.3 off and the worst 1.2."}}, "run_times": {"this_property": ["Our DFT code, r²SCAN single point, 2 runs (10 atoms): 8 s (36 k-points) and 19 s (200 k-points) on 4 vCPUs (AMD EPYC 9R45).", "Our DFT code, r²SCAN single point with band energies, 2 runs (10 atoms, 36 k-points): 14 s (bands at 4 k-points) and 42 s (bands at 60 k-points) on 4 vCPUs (Intel Xeon).", "Our DFT code, HSE06 single point (10 atoms, 48 k-points): 87 s on 16 vCPUs (AMD EPYC).", "Our DFT code, r²SCAN single point with band energies (10 atoms, 100 k-points, bands at 4 k-points): 13 s on 4 vCPUs (AMD EPYC).", "Our DFT code, r²SCAN DFPT Γ-point phonons, permittivity and Born charges with their ground state (10 atoms, 64 k-points, 432-point k-mesh for the density and further k-points of its own for the field's response): 2.0 min on 16 vCPUs (AMD EPYC).", "pydefect, finite-size charge corrections, 16 runs: 2 to 4 s each on 4 vCPUs, summing to 40 s.", "Its runs, timed or not, include those on the perfect crystal, and the semilocal search for the defect's structures."]}}